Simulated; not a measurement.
{"formula": "Fe6AlSi5", "space_group": "Immm", "property": "Mössbauer parameters", "of": {"nucleus": "57Fe"}, "method": {"name": "r²SCAN", "program": "dft", "known_error": "In our tests its isomer shifts missed 37 measured ones by 0.07 mm/s on average, and its splittings were typically a quarter off, but far more in FeSi, FeP and FeSe and where d orbitals are nearly degenerate."}, "notes": ["The parameters are for atoms at rest. Velocities are for the γ ray of 14.41 keV. The splitting has the sign of eQVzz, for the excited level's tabulated quadrupole moment Q of +160 mb (Stone, IAEA, INDC(NDS)-0833, 2021). A site's number counts its element's sites in the structure's order.", "The isomer shift is against α-iron, at room temperature, from the density at the nucleus by a straight line that is fitted to the measured shifts of 37 sites."], "structure": {"cell": {"a": 3.873, "b": 5.481, "c": 11.617}, "sites": [["Fe", "4g", 0, 0.2584, 0], ["Fe", "8l", 0, 0.2457, 0.3302], ["Al", "2b", 0, 0.5, 0.5], ["Si", "2c", 0.5, 0.5, 0], ["Si", "4i", 0, 0, 0.1636], ["Si", "4j", 0.5, 0, 0.3326]], "relaxed_in": "r²SCAN", "starting_structure": "a guess, made by putting other elements into another crystal's structure, and relaxing or resizing it with learned potentials"}, "values": {"sites": {"Fe1": {"isomer_shift_mm_per_s": 0.18, "quadrupole_splitting_mm_per_s": 0.15, "Vzz_1e21_V_per_m2": 0.92, "asymmetry": 0.13, "Vzz_axis": "along c"}, "Fe2": {"isomer_shift_mm_per_s": 0.2, "quadrupole_splitting_mm_per_s": -0.1, "Vzz_1e21_V_per_m2": -0.56, "asymmetry": 0.54, "Vzz_axis": "along its bonds to Al and Si"}}, "mean_isomer_shift_mm_per_s": 0.19}, "ground_state": {"method": "r²SCAN", "program": "dft", "energy_above_hull_meV_per_atom": 0, "magnetic_order": "none"}, "notes_on_the_results": {"notes": ["By Löwdin's projections, Fe1's d orbitals hold 7.25 electrons, and dxy + dx²−y² − (dxz + dyz)/2 − dz² is +0.04, with z along the axis of Vzz; Fe2's d orbitals hold 7.24 electrons, and dxy + dx²−y² − (dxz + dyz)/2 − dz² is −0.03, with z along the axis of Vzz. These counts move charge from anions to cations, so they compare only between sites with like neighbours, and to about 0.03 electron. A positive imbalance makes Vzz more positive, but uneven p orbitals, which aren't counted, often outweigh it."]}, "run_times": {"this_property": ["r²SCAN single point with electric field gradients, 2 runs (12 atoms): 7 s (960 k-points) and 9 s (1,536 k-points) on 16 vCPUs (AMD EPYC).", "r²SCAN single point (12 atoms, 960 k-points): 8 s on 16 vCPUs (AMD EPYC).", "Together these used 6.4 vCPU-minutes."]}}